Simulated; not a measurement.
{"formula": "TlPaSiO5", "space_group": "C2/c", "property": "effective masses", "method": {"name": "r²SCAN without spin–orbit coupling or phonons, as the bare bands' conductivity masses, averaged over each edge's carriers at 300 K", "program": "The DFT code and BoltzTraP2 26.3.1"}, "notes": ["A carrier's mass is the harmonic mean over directions.", "The distance to the next band is the least at one k-point, among the states within 0.1 eV of the edge.", "A density-of-states mass gives the effective density of states at 300 K, and can lie under the conductivity mass where a band isn't parabolic.", "Values are capped at 50 mₑ. A heavier mass is only rough, and the interpolation's noise can make it far too light.", "In reality an actinide's 5f bands are much changed by spin–orbit coupling and by correlation, which are left out, so the figures for any edge that is made of them are only a rough guide.", "Coordinates of k are in the reciprocal axes of the conventional cell.", "The remaining notes are on the crystal's structure and ground state.", "Few compounds of Pa have been made, so a missing competing phase is likelier than usual.", "Where empty 5f levels set the gap, that in r²SCAN can be far narrower than a hybrid functional's, and we haven't tested it against measurement.", "With spin–orbit coupling a gap in r²SCAN is usually too narrow, so it needn't be nearer the real one than the gap without."], "caution": "Some of these results are doubtful; see the notes after them.", "structure": {"cell": {"a": 7.346, "b": 9.674, "c": 8.064, "beta": 116.4}, "sites": [["Tl", "4e", 0, 0.3359, 0.25], ["Pa", "4a", 0, 0, 0], ["Si", "4e", 0, 0.6896, 0.25], ["O", "4e", 0, 0.0637, 0.25], ["O", "8f", 0.0736, 0.2099, 0.6258], ["O", "8f", 0.1889, 0.4112, 0.8821]], "relaxed_in": "r²SCAN", "starting_structure": "a calculated one from the Alexandria database"}, "values": {"electron_mass_mₑ": 41, "electron_masses_by_direction_mₑ": {"at 17° from the normal to the bc plane": 18, "at 17° from c": "over 50", "along b": "over 50"}, "electron_density_of_states_mass_mₑ": 29, "effective_density_of_conduction_states_at_300_K_per_cm3": 4e+21, "conduction_bottom_at": "Γ", "distance_to_the_next_conduction_band_eV": 0.0, "hole_mass_mₑ": 1.8, "hole_masses_by_direction_mₑ": {"along b": 1.5, "at 14° from [101]": 1.5, "at 8° from [10−1]": 3.3}, "hole_density_of_states_mass_mₑ": 1.9, "effective_density_of_valence_states_at_300_K_per_cm3": 6.4e+19, "valence_top_at": "Γ", "distance_to_the_next_valence_band_eV": 0.59}, "ground_state": {"method": "r²SCAN", "program": "dft", "energy_above_hull_meV_per_atom": 52, "magnetic_order": "none"}, "notes_on_the_results": {"notes": ["Electrons, whose edge lies at Γ: 18.0 mₑ at 17° from the normal to the bc plane, 70 at 17° from c and 290 along b, with a harmonic mean of 40.9. Their density-of-states mass, with all bands and valleys, is 29.3 mₑ. At the edge's own wavevector, the next band lies 0.11 eV higher. Among the states within 0.1 eV of the edge, that vertical distance falls to zero.", "With spin–orbit coupling the conduction bottom is at the zone-boundary point k = (0, 1, 0), so the electrons' masses may differ from these."], "on_the_method": {"known_error": "We have no test on bands as narrow as its electrons', whose masses depend strongly on the functional, and whose real carriers often hop as small polarons."}}, "run_times": {"this_property": ["r²SCAN single point with band energies, 5 runs (16 atoms, 36 k-points): from 8 s (bands at 72 k-points) to 27 s (bands at 320 k-points) on 16 vCPUs, summing to 91 s.", "r²SCAN single point with band energies (16 atoms, 36 k-points, bands at 1 k-point): 15 s on 4 vCPUs (Intel Xeon).", "BoltzTraP2, band interpolation and Boltzmann transport (16 atoms, 7 bands, 498 irreducible k-points): 7 s on 4 vCPUs (AMD EPYC).", "Together these used 26 vCPU-minutes."]}}